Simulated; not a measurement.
{"material": "amorphous SiO₂/largely crystalline HfO₂ with an oxide layer of 75% Sr and 25% Ti", "family": "dipole layers between amorphous silica and largely crystalline hafnia", "design": {"dopant": "Ti", "codopant": "Sr", "share": 75}, "added_cations_1e14_per_cm2": {"Sr": 5.44, "Ti": 1.81}, "method": "Learned potentials made this structure. NEP89 quenched the two films, and PET-MAD relaxed them, and then, with every mass set to 25 u, melted the middle of the stack at 5000 K, held it at 3200 K for 4.5 ps, cooled it to 1400 K in 9 ps and then to 100 K, and relaxed it. r²SCAN at 500 eV (PAW, Γ point, dipole correction) then relaxed it for up to 12 steps, towards 0.12 eV/Å. Atoms tagged 0 stayed where the potentials put them, and those tagged 2 moved as one body. The undoped stacks' and crystalline oxides' values were calculated beforehand in the DFT code, with the same PAW files. A threshold shift is the vacuum step of a blank, which is the same stack with a layer of HfO₂, less this stack's.", "check_against_measurements": "This method missed its check: for six elements, differences between mean shifts were 0.32 V off, where 0.25 was allowed and predicting no change gives 0.44. That supports a large change's direction, and not its size. The other quantities are unchecked. Measured with Sr alone, in other stacks: the most negative of five caps of unknown dose (Kirsch et al., Applied Physics Letters, 2008), whose shifts were 0.25 to 0.6 V in size (Sivasubramani et al., VLSI Symposium 2007). Measured with Ti alone, in other stacks: about +0.25 V for 1 nm of its oxide (Maeng et al., Applied Physics Letters 96, 082905, 2010).", "limits": "There is no silicon channel, gate metal or fixed charge, and the layer was put at the interface by hand. The potentials have no explicit long-range electrostatics. PET-MAD's energies favour large dipoles more than r²SCAN's do, so it probably exaggerates differences between layers. The slab's free faces can set its gap. The melt's height is fixed by an assumed volume for each oxide, which the added thickness mostly repeats.", "note": "This is one small glass. Its step scatters from glass to glass by 0.6 to 1.2 V, depending on the layer, so only the mean of many is a prediction. A state's shares are as the DFT code divides it among the atoms, and another division would give other shares.", "zero_of_the_shifts": "The blank only adds HfO₂ to HfO₂, which should shift nothing, yet its vacuum step lies 0.26 ± 0.05 V from that of the stack with no layer, for an unknown cause. So the zero of these shifts is unsure by about that much, and those from the blank were mostly more negative than the measured ones.", "threshold_shift_of_all_cells_V": {"mean": -0.927, "standard_error": 0.08, "cells": 128, "mean_from_the_stack_with_no_layer": -0.662}, "r2SCAN": {"vacuum_step_hafnia_less_silica_eV": -1.44, "slab_gap_eV": 3.117, "highest_filled_state_shares": {"Si": 0.04, "O": 0.94, "Hf": 0.0, "Sr": 0.01, "Ti": 0.0}, "lowest_empty_state_shares": {"Si": 0.02, "O": 0.23, "Hf": 0.01, "Sr": 0.01, "Ti": 0.74}, "threshold_shift_V": 0.28, "largest_force_left_eV_per_angstrom": 0.097, "dopants": {"Sr": {"effective_coordination_number": 5.21, "oxygen_bond_angstrom": 2.549, "share_of_its_oxygens_on_Si": 0.66, "share_of_its_oxygens_on_Hf": 0.55}, "Ti": {"effective_coordination_number": 4.01, "oxygen_bond_angstrom": 1.841, "share_of_its_oxygens_on_Si": 0.38, "share_of_its_oxygens_on_Hf": 0.5}}, "Si_O_Si_bridges": 37, "oxygens_on_one_Si": 21, "O_O_bonds": 0}, "structure_from_the_learned_potentials": {"cell_angstrom": [10.5, 10.5, 30.0], "elements": "Si Si O O Si O Si O Si Si O O O O O O Si O O Si O O Si O O O O O Si O O O O Si O O Si Si O O Si O Si Si O O Si Si O O O O O O Si O O O O O O O Si O O Si O Si Si O O Si O O O O O O Hf O Hf O O O Hf O O O O O O O Hf O O Hf O O O Hf O Hf Hf Hf Hf O Hf O Hf Hf O Hf O O O O O Hf O O Hf Hf O O Hf Hf O O O O O O O O O Hf Hf O O O Hf O Hf Hf O O Sr Sr O O Sr O O O Sr O O O Sr Sr Ti Ti", "tags": "010100001110000111011110010011111110011000011100010101100011100111101110222111122111211111221222111121221221211221212112212121111211122211211112111111111111111111", "positions_angstrom": [[4.026, 0.804, 6.448], [8.282, 4.242, 16.782], [7.85, 9.579, 5.602], [7.964, 6.09, 10.329], [6.425, 9.243, 6.36], [7.815, 1.216, 8.816], [9.622, 6.257, 6.277], [5.628, 2.714, 9.095], [4.963, 8.049, 11.203], [2.744, 2.568, 10.829], [2.014, 5.632, 12.216], [0.784, 2.546, 5.757], [5.471, 4.987, 5.808], [0.204, 5.222, 5.577], [9.85, 6.064, 7.896], [5.703, 7.596, 9.828], [6.99, 2.168, 9.782], [1.972, 9.867, 9.782], [6.724, 6.075, 7.869], [6.566, 6.274, 9.466], [10.176, 4.658, 10.067], [3.512, 3.893, 10.425], [4.593, 1.977, 14.16], [9.876, 7.841, 5.93], [8.093, 5.905, 5.768], [3.185, 7.891, 11.081], [2.8, 4.302, 5.696], [1.184, 4.244, 7.77], [8.703, 4.637, 10.801], [5.202, 0.677, 13.281], [1.651, 6.168, 9.497], [2.012, 1.993, 9.527], [8.774, 4.424, 12.368], [4.717, 4.022, 9.363], [5.64, 5.104, 10.07], [3.598, 0.368, 7.981], [8.024, 10.09, 8.725], [1.86, 6.62, 11.046], [5.008, 9.665, 11.132], [4.524, 2.376, 6.292], [1.084, 0.961, 6.06], [5.212, 10.276, 5.976], [9.383, 9.387, 6.172], [7.923, 9.085, 15.247], [1.645, 2.712, 12.002], [6.52, 1.415, 11.179], [1.238, 4.073, 6.158], [2.177, 0.593, 8.77], [4.113, 4.438, 7.949], [3.816, 1.438, 11.263], [6.049, 7.687, 5.961], [6.532, 1.356, 18.193], [2.629, 0.649, 5.58], [8.233, 9.511, 10.185], [5.163, 0.653, 11.675], [6.734, 9.429, 7.962], [9.28, 9.691, 7.777], [1.032, 0.646, 7.648], [7.904, 3.425, 10.106], [4.432, 4.378, 16.269], [0.82, 7.929, 11.236], [10.432, 10.447, 5.479], [4.257, 4.004, 6.392], [7.619, 7.432, 15.416], [5.288, 1.6, 15.562], [1.933, 9.115, 11.176], [1.821, 10.097, 12.423], [0.467, 5.274, 8.79], [1.7, 8.374, 17.302], [9.524, 9.069, 15.687], [2.046, 9.803, 16.685], [6.55, 6.152, 6.275], [5.463, 9.868, 23.709], [7.929, 8.449, 22.367], [2.913, 9.992, 23.822], [1.081, 1.946, 18.214], [7.833, 9.768, 13.802], [0.129, 1.243, 21.848], [5.457, 2.905, 17.126], [10.436, 10.02, 23.866], [9.765, 1.446, 23.513], [1.255, 0.051, 20.098], [0.149, 8.135, 21.708], [8.055, 2.567, 20.328], [9.532, 4.783, 23.38], [9.251, 5.083, 15.793], [9.075, 9.688, 19.983], [7.42, 3.115, 16.0], [5.481, 3.429, 19.286], [10.354, 5.702, 19.065], [3.024, 6.65, 23.75], [7.953, 4.597, 22.196], [7.594, 9.964, 18.423], [0.528, 3.108, 23.659], [8.398, 6.475, 23.84], [6.684, 10.054, 22.14], [5.752, 8.698, 18.415], [9.133, 0.714, 18.003], [5.369, 8.272, 21.525], [0.843, 4.041, 18.094], [5.492, 1.393, 21.904], [4.197, 8.134, 19.698], [4.168, 8.332, 23.261], [1.858, 3.104, 22.134], [10.108, 1.154, 19.679], [2.68, 8.359, 21.847], [1.569, 10.055, 22.216], [3.066, 7.732, 17.925], [4.22, 1.146, 23.513], [9.09, 4.504, 20.154], [3.862, 1.783, 17.724], [9.59, 8.124, 23.418], [0.338, 6.535, 23.722], [6.668, 0.018, 20.211], [2.758, 4.897, 21.906], [1.476, 4.561, 16.285], [5.745, 1.836, 24.521], [4.016, 4.857, 20.012], [5.092, 6.263, 18.894], [8.615, 3.055, 24.222], [6.894, 6.424, 22.323], [6.351, 7.022, 17.402], [8.003, 0.965, 22.792], [4.832, 6.955, 16.077], [4.287, 5.033, 23.415], [3.13, 5.824, 16.766], [1.399, 7.197, 16.159], [0.173, 3.165, 20.176], [7.14, 5.161, 17.481], [3.444, 3.11, 23.584], [3.002, 3.01, 20.3], [8.2, 7.923, 18.141], [5.336, 5.121, 21.687], [5.516, 6.862, 23.697], [2.698, 1.241, 21.992], [1.651, 6.559, 22.152], [9.841, 7.042, 15.573], [0.071, 5.058, 21.714], [5.976, 4.388, 24.201], [3.785, 10.072, 19.548], [2.791, 1.271, 19.281], [8.221, 6.416, 20.547], [9.567, 7.762, 19.598], [6.805, 2.902, 23.282], [2.995, 6.612, 20.371], [5.538, 7.324, 12.463], [0.387, 4.543, 13.604], [0.192, 0.662, 16.251], [0.483, 8.342, 18.337], [2.972, 1.725, 14.289], [5.731, 5.602, 14.126], [2.665, 4.874, 18.47], [0.09, 1.645, 13.991], [10.058, 6.88, 13.751], [8.638, 8.17, 12.018], [5.222, 3.282, 13.514], [9.219, 3.678, 18.013], [7.034, 9.81, 16.384], [7.604, 1.811, 13.772], [4.485, 10.046, 16.698], [6.408, 1.923, 19.917], [1.593, 1.3, 13.186]]}, "structure_after_r2SCAN": {"cell_angstrom": [10.5, 10.5, 30.0], "elements": "Si Si O O Si O Si O Si Si O O O O O O Si O O Si O O Si O O O O O Si O O O O Si O O Si Si O O Si O Si Si O O Si Si O O O O O O Si O O O O O O O Si O O Si O Si Si O O Si O O O O O O Hf O Hf O O O Hf O O O O O O O Hf O O Hf O O O Hf O Hf Hf Hf Hf O Hf O Hf Hf O Hf O O O O O Hf O O Hf Hf O O Hf Hf O O O O O O O O O Hf Hf O O O Hf O Hf Hf O O Sr Sr O O Sr O O O Sr O O O Sr Sr Ti Ti", "tags": "010100001110000111011110010011111110011000011100010101100011100111101110222111122111211111221222111121221221211221212112212121111211122211211112111111111111111111", "positions_angstrom": [[4.026, 0.804, 6.448], [8.456, 4.412, 16.786], [7.85, 9.579, 5.602], [7.97, 6.106, 10.306], [6.425, 9.243, 6.36], [7.815, 1.216, 8.816], [9.622, 6.257, 6.277], [5.628, 2.714, 9.095], [4.998, 8.065, 11.225], [2.768, 2.574, 10.826], [2.02, 5.645, 12.183], [0.784, 2.546, 5.757], [5.471, 4.987, 5.808], [0.204, 5.222, 5.577], [9.85, 6.064, 7.896], [5.708, 7.623, 9.831], [6.994, 2.173, 9.787], [1.988, 9.873, 9.791], [6.724, 6.075, 7.869], [6.566, 6.297, 9.462], [10.175, 4.657, 10.065], [3.529, 3.903, 10.426], [4.683, 2.118, 14.158], [9.876, 7.841, 5.93], [8.093, 5.905, 5.768], [3.223, 7.903, 11.095], [2.8, 4.302, 5.696], [1.184, 4.244, 7.77], [8.701, 4.665, 10.797], [5.256, 0.765, 13.328], [1.641, 6.192, 9.486], [2.043, 1.996, 9.524], [8.781, 4.528, 12.376], [4.73, 4.032, 9.362], [5.643, 5.126, 10.061], [3.598, 0.368, 7.981], [8.024, 10.09, 8.725], [1.882, 6.654, 11.029], [5.014, 9.681, 11.216], [4.524, 2.376, 6.292], [1.084, 0.961, 6.06], [5.212, 10.276, 5.976], [9.383, 9.387, 6.172], [8.128, 9.249, 15.259], [1.662, 2.725, 11.991], [6.536, 1.413, 11.176], [1.238, 4.073, 6.158], [2.177, 0.593, 8.77], [4.113, 4.438, 7.949], [3.838, 1.456, 11.296], [6.049, 7.687, 5.961], [6.717, 1.572, 18.188], [2.629, 0.649, 5.58], [8.23, 9.502, 10.179], [5.19, 0.681, 11.72], [6.734, 9.429, 7.962], [9.28, 9.691, 7.777], [1.032, 0.646, 7.648], [7.908, 3.425, 10.143], [4.593, 4.549, 16.223], [0.859, 7.964, 11.242], [10.432, 10.447, 5.479], [4.257, 4.004, 6.392], [7.811, 7.612, 15.481], [5.433, 1.801, 15.552], [1.98, 9.145, 11.202], [1.892, 10.135, 12.445], [0.467, 5.274, 8.79], [1.91, 8.566, 17.314], [9.736, 9.231, 15.663], [2.257, 10.0, 16.708], [6.55, 6.152, 6.275], [5.664, 10.1, 23.726], [8.129, 8.681, 22.383], [3.114, 10.224, 23.839], [1.273, 2.149, 18.25], [7.975, 9.852, 13.785], [0.323, 1.49, 21.864], [5.632, 3.112, 17.123], [10.637, 10.251, 23.882], [9.965, 1.677, 23.529], [1.445, 0.276, 20.133], [0.34, 8.362, 21.722], [8.238, 2.804, 20.328], [9.732, 5.014, 23.396], [9.379, 5.265, 15.77], [9.256, 9.908, 19.996], [7.594, 3.278, 16.008], [5.641, 3.631, 19.276], [10.555, 5.924, 19.088], [3.225, 6.881, 23.767], [8.153, 4.829, 22.212], [7.785, 10.179, 18.436], [0.729, 3.34, 23.676], [8.598, 6.707, 23.857], [6.885, 10.285, 22.156], [5.944, 8.92, 18.382], [9.314, 0.946, 18.033], [5.564, 8.507, 21.537], [1.053, 4.254, 18.138], [5.693, 1.625, 21.92], [4.414, 8.351, 19.702], [4.368, 8.563, 23.277], [2.058, 3.336, 22.15], [10.303, 1.386, 19.7], [2.881, 8.59, 21.863], [1.77, 10.287, 22.233], [3.28, 7.912, 17.917], [4.42, 1.377, 23.53], [9.287, 4.74, 20.173], [4.054, 1.977, 17.737], [9.79, 8.356, 23.434], [0.538, 6.766, 23.738], [6.854, 0.246, 20.219], [2.959, 5.128, 21.922], [1.613, 4.768, 16.313], [5.946, 2.067, 24.538], [4.208, 5.087, 20.028], [5.341, 6.481, 18.964], [8.816, 3.286, 24.238], [7.094, 6.655, 22.339], [6.554, 7.203, 17.43], [8.204, 1.197, 22.808], [5.057, 7.106, 16.103], [4.488, 5.264, 23.431], [3.304, 6.017, 16.734], [1.59, 7.406, 16.16], [0.353, 3.398, 20.196], [7.288, 5.303, 17.484], [3.645, 3.341, 23.6], [3.17, 3.238, 20.299], [8.4, 8.135, 18.163], [5.538, 5.331, 21.704], [5.717, 7.093, 23.713], [2.898, 1.472, 22.008], [1.852, 6.791, 22.168], [10.044, 7.201, 15.561], [0.268, 5.292, 21.734], [6.177, 4.62, 24.218], [3.971, 10.275, 19.56], [2.986, 1.479, 19.294], [8.42, 6.648, 20.565], [9.771, 7.988, 19.614], [7.006, 3.134, 23.298], [3.191, 6.838, 20.373], [5.616, 7.342, 12.469], [0.416, 4.6, 13.587], [0.383, 0.84, 16.302], [0.704, 8.561, 18.364], [3.06, 1.872, 14.294], [5.965, 5.664, 14.159], [2.892, 5.097, 18.453], [0.186, 1.744, 14.028], [10.206, 7.0, 13.743], [8.683, 8.204, 12.024], [5.318, 3.394, 13.471], [9.429, 3.901, 18.009], [7.285, 10.068, 16.368], [7.676, 1.847, 13.864], [4.684, 10.234, 16.671], [6.596, 2.144, 19.91], [1.672, 1.358, 13.214]]}, "run_times": ["melt and quench of 2 cells with the learned potential PET-MAD, 64 runs (162 atoms): 2,042 to 5,028 s each on 4 vCPUs (AMD EPYC, Intel Xeon).", "r²SCAN relaxation, 128 runs (162 atoms): 118 to 1,230 s each on 16 vCPUs (AMD EPYC, Intel Xeon).", "HSE06 single point, 4 runs (162 atoms): 370 to 527 s each on 16 vCPUs (AMD EPYC)."]}